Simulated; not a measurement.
{"formula": "NiRhIrPd", "space_group": "P4mm", "property": "plasma frequency and Fermi velocity", "method": {"name": "r²SCAN", "program": "The DFT code and BoltzTraP2 26.3.1", "known_error": "In our tests on 28 metals, its plasma frequencies missed the measured ones by 13% in the median and were mostly too high, most of all in the magnets Fe and FeSn, at 1.7 and 2.6 times the measured."}, "notes": ["BoltzTraP2 interpolated the bands from 1197 irreducible k-points. The sums over the Fermi surface are at 300 K, without spin–orbit coupling. The plasma frequency is Drude's, unscreened. All electrons are taken to have one mean free path λ, which isn't calculated. Correlations that make electrons heavier are left out.", "These are the figures of the magnetic order that is given, and can change much with that order.", "The remaining notes are on the crystal's structure and ground state.", "r²SCAN can give a metal moments that are too large, or that the real one lacks, and can choose the wrong order."], "caution": "The crystal's structure or ground state is in some doubt; see the notes after the results.", "values": {"plasma_frequency_eV": 5.38, "rms_fermi_velocity_1e5_m_per_s": 3.93, "resistivity_times_mean_free_path_1e-16_ohm_m2": 7.19, "lowest_plasma_frequency_eV": 4.28, "highest_plasma_frequency_eV": 5.85, "resistivity_times_mean_free_path_along_best_axis_1e-16_ohm_m2": 5.84, "resistivity_times_mean_free_path_along_worst_axis_1e-16_ohm_m2": 13.4}, "structure": {"cell": {"a": 2.701, "c": 7.352}, "sites": [["Ni", "1a", 0, 0, 0], ["Rh", "1a", 0, 0, 0.4823], ["Ir", "1b", 0.5, 0.5, 0.2307], ["Pd", "1b", 0.5, 0.5, 0.7556]], "relaxed_in": "r²SCAN", "starting_structure": "a calculated one from the Alexandria database"}, "ground_state": {"method": "r²SCAN", "program": "dft", "energy_above_hull_meV_per_atom": 51, "magnetic_order": "antiferromagnetic", "kind_of_order_is_decided_in_this_method": false}, "notes_on_the_results": {"notes": ["The plasma frequency is 5.85 eV in the ab plane and 4.28 along c, with a root mean square of 5.38. On their own k-mesh, these sums have 0.96 states per eV and atom at the Fermi level.", "The resistivity times λ is 5.84 × 10⁻¹⁶ Ω m² in the ab plane and 13.4 along c, with a harmonic mean of 7.19.", "The remaining notes are on the crystal's structure and ground state.", "The magnetic order is undecided, since the lowest states are too close to rank with confidence."]}, "run_times": {"this_property": ["r²SCAN single point with band energies, 9 runs (8 atoms, 2,312 k-points, spin-polarised): from 24 s (bands at 84 k-points) to 56 s (bands at 320 k-points) on 16 vCPUs (AMD EPYC), summing to 6.4 min.", "BoltzTraP2, band interpolation and Boltzmann transport, 4 runs (8 atoms, 34 bands): from 11 s (84 irreducible k-points) to 31 s (1,197 irreducible k-points) on 4 vCPUs (AMD EPYC), summing to 75 s.", "Together these used 1.8 vCPU-hours."]}}